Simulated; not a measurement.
{"formula": "Mg2SiO4", "space_group": "Pnma", "property": "the elastic constants, and the bulk, shear and Young's moduli", "method": {"name": "small strains, starting from the crystal as relaxed in PBE", "program": "our DFT code", "run_in": "PBE", "as_run": ["Our DFT code strained the relaxed crystal, in PBE."], "in_general": "The cell is strained slightly along each independent direction, its atoms are relaxed, and the elastic constants are read from the stresses, in the ground state's own method and magnetic order. The moduli are Hill's means for a dense polycrystal at 0 K. They say how a perfect crystal gives at first, and nothing of when it yields or breaks. Our DFT code, VASP or ABINIT gives the forces and stresses, and our own scripts fit the constants to them. Outside our DFT code they also relax the atoms, and they correct VASP's stress for its cutoff."}, "notes": ["Our DFT code strained the relaxed crystal, in PBE."], "values": {"bulk_modulus_in_GPa": 118, "shear_modulus_in_GPa": 73, "Young's_modulus_in_GPa": 182}, "structure": {"cell": {"a": 10.324, "b": 6.046, "c": 4.8}, "sites": [["Mg", "4a", 0, 0, 0], ["Mg", "4c", 0.2225, 0.25, 0.4919], ["Si", "4c", 0.4064, 0.25, 0.9258], ["O", "4c", 0.0531, 0.25, 0.7224], ["O", "4c", 0.4084, 0.25, 0.2658], ["O", "8d", 0.1628, 0.5331, 0.277]], "relaxed_in": "PBE", "starting_structure": "a measured one from the Crystallography Open Database"}, "notes_on_the_results": {"notes": ["Elastic constants in GPa (atoms relaxed under strains of about 1%, x along a and y in the plane of a and b): C₁₁ = 183, C₁₂ = 66.8, C₁₃ = 60.6, C₂₂ = 215, C₂₃ = 62.9, C₃₃ = 298, C₄₄ = 73.0, C₅₅ = 71.6, C₆₆ = 59.1.", "A polycrystal, by Hill's mean: bulk modulus 118 GPa, shear modulus 73.1 GPa, Young's modulus 182 GPa, Poisson's ratio 0.24."]}, "run_times": {"this_calculation": ["Our DFT code, PBE relaxation in a fixed cell for the elastic constants, 7 runs (28 atoms, 72 k-points): from 6 s (3 steps) to 87 s (6 steps) on 16 vCPUs, summing to 3.4 min."]}}